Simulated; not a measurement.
{"title": "First ligand exchange, on β-Si₃N₄(0001) with 6.0 NH₂ and 6.0 NH per nm²: SiH₃Cl binds at N–H and loses Cl as HCl", "sort": "first ligand exchange", "process": "Steps of this sort occur in a precursor's half-cycle of atomic layer deposition. These molecules and this surface are one of many combinations that were calculated for comparison, and need not be a working process.", "equation": "N–H* + SiH₃Cl → N–SiH₃* + HCl", "notation": "A star marks what is bound to the surface.", "surface": "β-Si₃N₄(0001) with 6.0 NH₂ and 6.0 NH per nm²", "molecules": ["SiH₃Cl, chlorosilane", "HCl, hydrogen chloride"], "series": [{"series": "on several surfaces: SiH₃Cl binds at X–H and loses Cl as HCl", "what_changes": "the surface", "here": "β-Si₃N₄(0001) with 6.0 NH₂ and 6.0 NH per nm²"}, {"series": "on β-Si₃N₄(0001) with 6.0 NH₂ and 6.0 NH per nm²: SiH₃L binds at N–H and loses L as HL", "what_changes": "the ligand L", "here": "Cl"}, {"series": "on β-Si₃N₄(0001) with 6.0 NH₂ and 6.0 NH per nm²: a precursor of Si binds at N–H and loses Cl as HCl", "what_changes": "the rest of the precursor", "here": "SiH₃Cl"}], "method": {"slab": "The slab was cut from the bulk crystal, with five atomic planes. Its lowest layers are held at the bulk's places, and their cut bonds are capped with H. Its top was annealed with the learned potential PET-MAD-S 1.6, and r²SCAN+rVV10 then chose among several forms. The cell has r²SCAN+rVV10's own lattice constants. The crystal's own narrow channels run straight through the slab, to its held back. For this record DFT relaxed all but the 60 held atoms of the slab's 159 (Si₄₅N₆₉H₄₅), in a periodic cell of 13.16 by 13.16 Å at 120° (1.50 nm²) that is 25 Å high. Any DFT that went into making the slab beforehand, as for its lattice constants, was done in our DFT code, another plane-wave PAW code.", "dft": "Plane-wave PAW DFT in VASP 6.6.1, with a cutoff of 500 eV, the Γ point alone, Gaussian smearing of 0.01 eV and a dipole correction. Each gas is one molecule in a box, at the same cutoff. The PAW datasets are VASP's Cl_h, H_GW, N_GW_new and Si, whose projectors are applied in real space on slabs. Structures were converged on r²SCAN+rVV10's own forces, to 0.03 eV/Å unless a doubt says otherwise, by our optimiser, in which a learned potential only chooses the next point. Each energy is then a single point from a fresh start, with its total moment held at a whole number. Where a closed shell on a slab had orbitals that polarise easily, or a narrow gap, a start with opposed moments was tried too, and a triplet if that won, if the gap was narrow or, in r²SCAN+rVV10, if one atom had filled and empty levels close together. A molecule with a small gap was tried at other total moments. Other methods began from r²SCAN+rVV10's moments, and on a slab kept an open shell's total. The lowest state is given, and that search can miss a lower one. The values in HSE06-D3(BJ), rev-vdW-DF2 and RPBE are such single points on r²SCAN+rVV10's structures, and not those methods' own minima or saddles. RPBE has no dispersion term, so can put a state that dispersion binds, as it does a large adsorbed molecule, far too high. Short launches in RPBE start each run, seed its spins, and print the charges of r²SCAN+rVV10's orbitals, which they then hold still. Their energies and forces, of which VASP can warn, aren't used.", "search": "Paths were searched with the potential PET-MAD (PET-MAD-S 1.6, learned from r²SCAN without spin), with D3(BJ) added. From 8 choices of reacting atoms it relaxed 224 poses with the bonds half made, tried to climb from 33 of them to saddles, and drove the bonds from 20 other starts, and found 28 paths, repeats included. The choices were of these sorts: at an NH₂ bonded to one Si, with that group's own hydrogen; at an NH₂ bonded to one Si, with the proton brought to an NH bonded to two Si; at an NH₂ bonded to one Si, with the proton brought to an NH₂ bonded to one Si; at an NH bonded to two Si, with that group's own hydrogen; at an NH bonded to two Si, with the proton brought to an NH₂ bonded to one Si; at an NH bonded to two Si, with the proton brought to an NH bonded to two Si. A second learned potential made 170 further searches for saddles and relaxed 200 poses of the adsorbed gas. 8 of the lowest paths were then tried in DFT. The record gives one that runs downhill from the gas if there is one, and otherwise the lowest, preferring those without side reactions. Each saddle has a negative curvature in DFT, and was followed down on both sides. A lower path, or another reaction altogether, may exist. Any barrier between the gas and the path's start wasn't searched for in DFT.", "clusters": "A value “on a cluster” is the slab's in HSE06-D3(BJ), plus the named method's less HSE06-D3(BJ)'s on H14ClN3Si4, which is cut from each structure around the reacting atoms, with H on its 8 cut bonds. A gas is its own cluster. Those runs are PySCF's, all-electron and scalar-relativistic (X2C), with density fitting and no counterpoise correction. The functionals are in x2c-TZVPPall with added diffuse functions, and the VV10 and rVV10 terms are evaluated on densities that were converged without them. CCSD(T) is on restricted Hartree–Fock orbitals in x2c-TZVPPall, with a frozen core, and without the empty natural orbitals that MP2 and HSE06 hardly fill. MP2 adds those orbitals and the step to x2c-QZVPPall with diffuse functions, without extrapolating. Whatever the cluster leaves out, such as most of a molecule's binding by dispersion, stays the hybrid's. As a test of the cut, the change from r²SCAN+rVV10 to HSE06-D3(BJ) in the barrier differs by 0.02 eV between cluster and slab, or 3% of that value. In six other cases, ωB97M-V's values on a cluster lay a mean 0.07 eV (6%) from its values on the whole slab in our DFT code, mostly binding more, and 0.19 eV (25%) for one adsorption.", "zero_point_terms": "They are harmonic, from the vibrations of 13 atoms at and around the reacting bonds, with all the others held. Each is for r²SCAN+rVV10's own states, and needn't suit a method whose value is between others. DFT's are from central differences of 0.03 Å, which soften the turning of an X–H, so that a free H₂'s or HF's reads up to about 200i cm⁻¹. "}, "known_errors": ["This sort of step missed our check against measurements. Against 4 measured apparent activation energies, of silanes with silica's OH and of water with Al–CH₃, with zero-point terms added, r²SCAN+rVV10 was off by 0.27 eV on average (31% of their mean size), and too low in 2. On the same structures the error was 0.26 eV (30%) in HSE06-D3(BJ), 0.28 eV (33%) in rev-vdW-DF2, 0.48 eV (56%) in RPBE. Of 5 differences over 0.3 eV between those cases, r²SCAN+rVV10 had the right sign in 3, and was off by 0.45 eV (55%) on average. One reference was measured in supercritical CO₂, and one is our slope through two measured rates. No barrier of a metal precursor, or on a nitride, was checked. As a rough test of energies, one molecule's ligand exchanges in r²SCAN+rVV10 released this share of a whole cycle's measured heat, which includes the film's condensation: 72% for Al₂O₃. These checks, and any counts of repeated searches, are from calculations in our DFT code, another code. On our DFT code's structures for 81 cases, VASP's barriers and energies differed from that code's by a mean 0.016 eV in r²SCAN+rVV10 (1.4% of their mean size), by 0.009 eV or less in HSE06-D3(BJ) and RPBE (under 1%), and by 0.031 eV in rev-vdW-DF2 (3%). In the 38 quickest of 64 cases that were repeated whole, r²SCAN+rVV10's values differed by a median 0.013 eV (1%). But three of those searches ended with another path or site, and had values up to fourfold, or 1.5 eV, apart.", "In 97 random steps of this kind, searched with one potential, a second search with twice the tries found a path more than 0.1 eV lower, or one with no barrier, in 16, where barriers averaged 0.9 eV. Three slower ones hadn't ended, and neither search can find a mechanism that wasn't among its routes.", "In our DFT code, a finer k-mesh moved barriers and reaction energies by under 0.01 eV on average (under 1%), and by 0.17 eV at most.", "Energies are electronic ones, extrapolated to no smearing, with no zero-point, thermal or entropy terms and no spin–orbit coupling. They hold for this slab and coverage, and the slab's size wasn't varied for this case."], "reacting_bonds": {"site_and_mechanism": "at an NH₂ bonded to one Si, with the proton brought to an NH bonded to two Si", "bonds_to_form": ["Si160–N134"], "bonds_to_break": ["N134–H137", "Si160–Cl164"], "pairs_that_the_search_drew_together": ["H137–Cl164", "H137–N104"]}, "outcome": "Two saddles were found on the path. The path's largest rise is from intermediate 2 to the products apart.", "values": [{"quantity": "barrier", "definition": "The energy of saddle 2 less that of intermediate 2. It's the path's largest rise from a minimum to a later saddle. In CCSD(T) on a cluster, RPBE and ωB97M-V on a cluster, another of the path's saddles or minima gives a larger value, which is the one given.", "eV": {"r²SCAN+rVV10": 0.52, "CCSD(T) on a cluster": 0.68, "HSE06-D3(BJ)": 0.51, "rev-vdW-DF2": 0.48, "RPBE": 0.68, "ωB97M-V on a cluster": 0.64}, "agreement": "The slab's 3 methods with dispersion span 0.04 eV, or 8% of r²SCAN+rVV10's value.", "zero_point_term_to_add_eV": {"r²SCAN+rVV10": -0.09}}, {"quantity": "saddle's energy from the gas", "definition": "The energy of saddle 2 less that of the reactants apart. It's negative where the saddle lies below the gas's level.", "eV": {"r²SCAN+rVV10": 0.0, "CCSD(T) on a cluster": 0.14, "HSE06-D3(BJ)": -0.08, "rev-vdW-DF2": 0.04, "RPBE": 1.03, "ωB97M-V on a cluster": 0.09}, "agreement": "The slab's 3 methods with dispersion disagree on the sign, and span 0.12 eV.", "zero_point_term_to_add_eV": {"r²SCAN+rVV10": -0.04}}, {"quantity": "reverse barrier, out of an earlier well", "definition": "The energy of saddle 1 less that of intermediate 2. It's the largest such rise on the way back from the path's end. Intermediate 2 comes before the step's own change is complete, and from the path's end back to it the largest rise is only 0.12 eV in r²SCAN+rVV10.", "eV": {"r²SCAN+rVV10": 0.44, "CCSD(T) on a cluster": 0.43, "HSE06-D3(BJ)": 0.43, "rev-vdW-DF2": 0.41, "RPBE": 0.24, "ωB97M-V on a cluster": 0.41}, "agreement": "The slab's 3 methods with dispersion span 0.03 eV, or 7% of r²SCAN+rVV10's value.", "zero_point_term_to_add_eV": {"r²SCAN+rVV10": 0.02}}, {"quantity": "largest rise", "definition": "Each method's own largest rise from one state to a later one, between the reactants and the products, among the states that it calculated. In r²SCAN+rVV10 it's from intermediate 2 to the products apart.", "eV": {"r²SCAN+rVV10": 0.71, "CCSD(T) on a cluster": 0.68, "HSE06-D3(BJ)": 0.69, "rev-vdW-DF2": 0.63, "RPBE": 1.03, "ωB97M-V on a cluster": 0.66}, "agreement": "The slab's 3 methods with dispersion span 0.08 eV, or 11% of r²SCAN+rVV10's value.", "zero_point_term_to_add_eV": {"r²SCAN+rVV10": -0.16}}, {"quantity": "adsorption energy", "definition": "The energy of the adsorbed complex less that of the reactants apart. It's negative where the gas binds, before it reacts. Places near the reacting sites were searched, and DFT also began from the lowest pose of a separate search over the whole face.", "eV": {"r²SCAN+rVV10": -0.48, "CCSD(T) on a cluster": -0.54, "HSE06-D3(BJ)": -0.56, "rev-vdW-DF2": -0.41, "RPBE": 0.35, "ωB97M-V on a cluster": -0.55}, "agreement": "The slab's 3 methods with dispersion agree on the sign, and span 0.15 eV, or 31% of r²SCAN+rVV10's value. RPBE, without dispersion, has the opposite sign to r²SCAN+rVV10.", "zero_point_term_to_add_eV": {"r²SCAN+rVV10": 0.06}}, {"quantity": "reaction energy", "definition": "The energy of the products apart less that of the reactants apart. It's negative where the step releases energy. The surface after was relaxed from this path's end, and may not be in its lowest form.", "eV": {"r²SCAN+rVV10": 0.19, "CCSD(T) on a cluster": 0.07, "HSE06-D3(BJ)": 0.1, "rev-vdW-DF2": 0.18, "RPBE": 0.5, "ωB97M-V on a cluster": 0.12}, "agreement": "The slab's 3 methods with dispersion agree on the sign, and span 0.09 eV, or 47% of r²SCAN+rVV10's value. RPBE, without dispersion, has the same sign as r²SCAN+rVV10.", "zero_point_term_to_add_eV": {"r²SCAN+rVV10": -0.11}}, {"quantity": "reaction energy before anything leaves", "definition": "The energy of the path's end less that of the reactants apart. At the path's end the acid is a salt, with its proton on N104, 3.0 Å from the halide.", "eV": {"r²SCAN+rVV10": -0.12, "CCSD(T) on a cluster": -0.07, "HSE06-D3(BJ)": -0.21, "rev-vdW-DF2": -0.05, "RPBE": 0.93, "ωB97M-V on a cluster": -0.13}, "agreement": "The slab's 3 methods with dispersion agree on the sign, and span 0.16 eV, or 133% of r²SCAN+rVV10's value. RPBE, without dispersion, has the opposite sign to r²SCAN+rVV10.", "zero_point_term_to_add_eV": {"r²SCAN+rVV10": 0.06}}, {"quantity": "desorption energy of what leaves", "definition": "The energy of the products apart less that of the path's end. It includes the surface's relaxation afterwards, and no barrier to it was searched for. At the path's end the acid is a salt, with its proton on N104, 3.0 Å from the halide.", "eV": {"CCSD(T) on a cluster": 0.14, "HSE06-D3(BJ)": 0.32, "rev-vdW-DF2": 0.23, "RPBE": -0.43, "ωB97M-V on a cluster": 0.24}, "zero_point_term_to_add_eV": {"r²SCAN+rVV10": -0.17}}], "rate_constants": {"about": "log₁₀ of rates in s⁻¹ over one saddle at one site, by harmonic transition-state theory. Each takes its method's energies, and r²SCAN+rVV10's quantum vibrations of the atoms that the zero-point terms cover, with those under 50 cm⁻¹ raised to that. The spread is that of the methods with dispersion. It isn't the whole error, since tunnelling, other paths, anharmonic motion and the other atoms' entropy are left out. None is given where a barrier is too low for the theory, or from a molecule that the method binds by under 3kT. They haven't been checked against measurements, and aren't rates of growth or etching.", "tables": [{"of": "From the gas over saddle 2. It's for a free site and an ideal gas at 1 Torr, and holds while adsorbed molecules mostly desorb again. None is given where they would mostly fill the site. The products lie above this saddle, so the whole step can be far slower.", "rates": [{"celsius": 100, "log10_per_second": {"r²SCAN+rVV10": 1.2, "CCSD(T) on a cluster": -0.7, "HSE06-D3(BJ)": 2.3, "rev-vdW-DF2": 0.7, "RPBE": -12.6, "ωB97M-V on a cluster": 0.0}, "spread_in_decades": 3.0}, {"celsius": 200, "log10_per_second": {"r²SCAN+rVV10": 1.2, "CCSD(T) on a cluster": -0.4, "HSE06-D3(BJ)": 2.0, "rev-vdW-DF2": 0.8, "RPBE": -9.8, "ωB97M-V on a cluster": 0.2}, "spread_in_decades": 2.4}, {"celsius": 300, "log10_per_second": {"r²SCAN+rVV10": 1.1, "CCSD(T) on a cluster": -0.1, "HSE06-D3(BJ)": 1.8, "rev-vdW-DF2": 0.8, "RPBE": -7.9, "ωB97M-V on a cluster": 0.4}, "spread_in_decades": 1.9}, {"celsius": 400, "log10_per_second": {"r²SCAN+rVV10": 1.1, "CCSD(T) on a cluster": 0.1, "HSE06-D3(BJ)": 1.7, "rev-vdW-DF2": 0.9, "RPBE": -6.5, "ωB97M-V on a cluster": 0.5}, "spread_in_decades": 1.6}]}, {"of": "From intermediate 2 over saddle 2. In CCSD(T) on a cluster, RPBE and ωB97M-V on a cluster another saddle or minimum gives a larger rise, so there the step is probably slower. The products lie above this saddle, so the whole step can be far slower.", "rates": [{"celsius": 100, "log10_per_second": {"r²SCAN+rVV10": 6.6, "CCSD(T) on a cluster": 5.5, "HSE06-D3(BJ)": 6.7, "rev-vdW-DF2": 7.1, "RPBE": null, "ωB97M-V on a cluster": 5.8}, "spread_in_decades": 1.6}, {"celsius": 200, "log10_per_second": {"r²SCAN+rVV10": 7.8, "CCSD(T) on a cluster": 7.0, "HSE06-D3(BJ)": 7.9, "rev-vdW-DF2": 8.2, "RPBE": null, "ωB97M-V on a cluster": 7.2}, "spread_in_decades": 1.2}, {"celsius": 300, "log10_per_second": {"r²SCAN+rVV10": 8.6, "CCSD(T) on a cluster": 7.9, "HSE06-D3(BJ)": 8.7, "rev-vdW-DF2": 9.0, "RPBE": null, "ωB97M-V on a cluster": 8.2}, "spread_in_decades": 1.1}, {"celsius": 400, "log10_per_second": {"r²SCAN+rVV10": 9.2, "CCSD(T) on a cluster": 8.6, "HSE06-D3(BJ)": 9.3, "rev-vdW-DF2": 9.5, "RPBE": null, "ωB97M-V on a cluster": 8.8}, "spread_in_decades": 0.9}]}, {"of": "Backwards from intermediate 2 over saddle 1.", "rates": [{"celsius": 100, "log10_per_second": {"r²SCAN+rVV10": 6.3, "CCSD(T) on a cluster": 6.5, "HSE06-D3(BJ)": 6.5, "rev-vdW-DF2": 6.7, "RPBE": null, "ωB97M-V on a cluster": 6.7}, "spread_in_decades": 0.4}, {"celsius": 200, "log10_per_second": {"r²SCAN+rVV10": 7.7, "CCSD(T) on a cluster": 7.8, "HSE06-D3(BJ)": 7.8, "rev-vdW-DF2": 8.0, "RPBE": null, "ωB97M-V on a cluster": 8.0}, "spread_in_decades": 0.3}, {"celsius": 300, "log10_per_second": {"r²SCAN+rVV10": 8.6, "CCSD(T) on a cluster": 8.6, "HSE06-D3(BJ)": 8.7, "rev-vdW-DF2": 8.8, "RPBE": null, "ωB97M-V on a cluster": 8.8}, "spread_in_decades": 0.2}, {"celsius": 400, "log10_per_second": {"r²SCAN+rVV10": 9.2, "CCSD(T) on a cluster": 9.3, "HSE06-D3(BJ)": 9.3, "rev-vdW-DF2": 9.4, "RPBE": null, "ωB97M-V on a cluster": 9.4}, "spread_in_decades": 0.2}]}]}, "notes": ["Where two minima follow each other on the path, the saddle between them wasn't located. They can differ in conformation or in bonding.", "A separate search over sites and conformers found no product of this equation alone that lies more than 0.05 eV below this path's.", "HSE06-D3(BJ)'s exact exchange is on VASP's coarser grid (PRECFOCK = Fast). "], "states": {"about": "All of these are r²SCAN+rVV10's, unless a key names another method. An atom's number is its place in the cell, and a bonded neighbour is any atom within about 1.3 times the sum of the covalent radii, which at a saddle can be a mere contact. Energies count from the surface before the step, with any arriving gas far away. An imaginary wavenumber is from DFT's curvature along a direction that the optimiser's model gave, so its size is roughly a lower limit. Stiff vibrations are the harmonic ones above 1300 cm⁻¹, of the atoms around the reacting bonds alone. A slab's gap and edges are those of the whole thin slab at its k-points, surface states and underside included, so they aren't the material's own. Where a molecule has no bound empty level, its LUMO is a state of its box. The dipole is the whole cell's, and is positive where its positive end is on top. Bader's charges are from VASP's smooth valence density, in basins that critic2 found, and in tests lay up to 0.23 e from those of our DFT code (about 6% of Si's, and 10% of H's). ", "in_order": [{"state": "the surface before the step", "is": "a minimum", "lengths_Å": {"N134–H137": 1.01, "H137–N104": 3.8}, "stiff_vibrations_per_cm": [1527, 3393, 3502, 3603], "bonded_neighbours_Å": {"N104": "H128 1.02, Si68 1.71, Si91 1.71", "N134": "H140 1.01, H137 1.01, Si86 1.73", "H137": "N134 1.01"}, "bader_charges_e": {"N104": -2.02, "N134": -1.67, "H137": 0.43}, "gap_eV": {"r²SCAN+rVV10": 3.7, "HSE06-D3(BJ)": 4.14}, "band_edges_from_the_vacuum_eV": {"r²SCAN+rVV10": {"highest_filled": -4.24, "lowest_empty": -0.54}, "HSE06-D3(BJ)": {"highest_filled": -4.86, "lowest_empty": -0.72}}, "dipole_e_Å": 0.75}, {"state": "the arriving gas", "is": "a molecule of SiH₃Cl", "lengths_Å": {"Si160–Cl164": 2.05}, "stiff_vibrations_per_cm": [2242, 2255, 2255], "bonded_neighbours_Å": {"Si160": "H161 1.48, H163 1.48, H162 1.48, Cl164 2.05", "Cl164": "Si160 2.05"}, "bader_charges_e": {"Si160": 2.67, "Cl164": -0.77}, "homo_lumo_gap_eV": {"r²SCAN+rVV10": 7.32, "HSE06-D3(BJ)": 7.89}}, {"state": "the adsorbed complex", "is": "a minimum off the path, the lowest that was found with the gas whole, which may lie at another site", "energy_eV": -0.48, "lengths_Å": {"Si160–Cl164": 2.1, "Si160–N135": 2.79, "Si160–H126": 2.78}, "stiff_vibrations_per_cm": [1529, 2225, 2238, 2357, 3398, 3506, 3605], "bonded_neighbours_Å": {"H126": "N102 1.02", "N135": "H138 1.02, H141 1.02, Si87 1.75", "Si160": "H161 1.46, H162 1.48, H163 1.48, Cl164 2.10", "Cl164": "Si160 2.10"}, "bader_charges_e": {"H126": 0.45, "N135": -1.62, "Si160": 2.66, "Cl164": -0.79, "sum over the atoms from the gas": -0.05}, "gap_eV": {"r²SCAN+rVV10": 3.91, "HSE06-D3(BJ)": 4.39}, "dipole_e_Å": 0.37}, {"state": "the path's start", "is": "a minimum", "energy_eV": -0.27, "lengths_Å": {"Si160–N134": 3.2, "N134–H137": 1.01, "Si160–Cl164": 2.07, "H137–Cl164": 2.8, "H137–N104": 3.54}}, {"state": "saddle 1", "is": "a saddle", "energy_eV": -0.08, "lengths_Å": {"Si160–N134": 2.02, "N134–H137": 1.02, "Si160–Cl164": 2.24, "H137–Cl164": 2.45, "H137–N104": 2.66}, "angles_deg": {"H137–N134–Si160": 107, "Cl164–Si160–N134": 83}, "stiff_vibrations_per_cm": [1565, 2050, 2111, 2192, 3343, 3347, 3472], "bonded_neighbours_Å": {"N104": "H128 1.02, Si68 1.71, Si91 1.72", "N134": "H137 1.02, H140 1.03, Si86 1.80, Si160 2.02", "H137": "N134 1.02", "Si160": "H162 1.48, H163 1.50, H161 1.51, N134 2.02, Cl164 2.24", "Cl164": "Si160 2.24"}, "bader_charges_e": {"N104": -2.0, "N134": -1.73, "H137": 0.46, "Si160": 2.7, "Cl164": -0.78}, "gap_eV": {"r²SCAN+rVV10": 4.19, "HSE06-D3(BJ)": 4.71}, "dipole_e_Å": -0.07}, {"state": "intermediate 1", "is": "a minimum", "energy_eV": -0.41, "lengths_Å": {"Si160–N134": 1.82, "N134–H137": 1.05, "Si160–Cl164": 2.96, "H137–Cl164": 2.11, "H137–N104": 3.06}}, {"state": "intermediate 2", "is": "a minimum", "energy_eV": -0.52, "lengths_Å": {"Si160–N134": 1.8, "N134–H137": 1.07, "Si160–Cl164": 3.43, "H137–Cl164": 1.95, "H137–N104": 2.71}, "stiff_vibrations_per_cm": [1566, 2252, 2267, 2283, 2683, 3153, 3391], "bonded_neighbours_Å": {"N104": "H128 1.02, Si68 1.72, Si91 1.73", "N134": "H140 1.04, H137 1.07, Si160 1.80, Si86 1.82", "H137": "N134 1.07", "Si160": "H162 1.47, H163 1.47, H161 1.48, N134 1.80", "Cl164": "none"}, "bader_charges_e": {"N104": -1.99, "N134": -1.88, "H137": 0.52, "Si160": 2.7, "Cl164": -0.77}, "gap_eV": {"r²SCAN+rVV10": 4.07, "HSE06-D3(BJ)": 4.73}, "dipole_e_Å": 0.1}, {"state": "saddle 2", "is": "a saddle", "energy_eV": 0.0, "lengths_Å": {"Si160–N134": 1.78, "N134–H137": 1.32, "Si160–Cl164": 2.91, "H137–Cl164": 2.9, "H137–N104": 1.28}, "angles_deg": {"H137–N134–Si160": 127, "Cl164–Si160–N134": 81}, "imaginary_wavenumber_per_cm": 922, "stiff_vibrations_per_cm": [1514, 1647, 2105, 2268, 2290, 3266, 3356], "bonded_neighbours_Å": {"N104": "H128 1.03, H137 1.28, Si68 1.77, Si91 1.79", "N134": "H140 1.03, H137 1.32, Si160 1.78, Si86 1.79", "H137": "N104 1.28, N134 1.32", "Si160": "H163 1.47, H162 1.47, H161 1.50, N134 1.78", "Cl164": "none"}, "bader_charges_e": {"N104": -1.9, "N134": -1.88, "H137": 0.51, "Si160": 2.72, "Cl164": -0.78}, "gap_eV": {"r²SCAN+rVV10": 4.42, "HSE06-D3(BJ)": 5.02}, "dipole_e_Å": -0.17}, {"state": "the path's end", "is": "a minimum", "energy_eV": -0.12, "lengths_Å": {"Si160–N134": 1.75, "N134–H137": 1.78, "Si160–Cl164": 3.05, "H137–Cl164": 3.02, "H137–N104": 1.06}, "stiff_vibrations_per_cm": [1551, 2099, 2259, 2280, 2836, 3196, 3431], "bonded_neighbours_Å": {"N104": "H128 1.04, H137 1.06, Si68 1.81, Si91 1.83", "N134": "H140 1.02, Si86 1.74, Si160 1.75", "H137": "N104 1.06", "Si160": "H163 1.47, H162 1.47, H161 1.50, N134 1.75", "Cl164": "none"}, "bader_charges_e": {"N104": -1.83, "N134": -1.95, "H137": 0.51, "Si160": 2.74, "Cl164": -0.78}, "gap_eV": {"r²SCAN+rVV10": 4.45, "HSE06-D3(BJ)": 5.03}, "dipole_e_Å": -0.25}, {"state": "the surface after the step", "is": "a minimum", "lengths_Å": {"Si160–N134": 1.71}, "stiff_vibrations_per_cm": [2155, 2176, 2203, 3345, 3404], "bonded_neighbours_Å": {"N104": "H128 1.02, Si68 1.71, Si91 1.71", "N134": "H140 1.02, Si160 1.71, Si86 1.72", "Si160": "H162 1.49, H161 1.49, H163 1.49, N134 1.71"}, "bader_charges_e": {"N104": -2.02, "N134": -2.05, "Si160": 2.75}, "gap_eV": {"r²SCAN+rVV10": 3.88, "HSE06-D3(BJ)": 4.33}, "band_edges_from_the_vacuum_eV": {"r²SCAN+rVV10": {"highest_filled": -4.53, "lowest_empty": -0.65}, "HSE06-D3(BJ)": {"highest_filled": -5.14, "lowest_empty": -0.81}}, "dipole_e_Å": 0.51}, {"state": "the leaving gas", "is": "a molecule of HCl", "lengths_Å": {"H137–Cl164": 1.28}, "stiff_vibrations_per_cm": [2973], "bonded_neighbours_Å": {"H137": "Cl164 1.28", "Cl164": "H137 1.28"}, "bader_charges_e": {"H137": 0.29, "Cl164": -0.29}, "homo_lumo_gap_eV": {"r²SCAN+rVV10": 7.79, "HSE06-D3(BJ)": 8.31}}]}, "structures": {"about": "Positions in Å of the reacting groups and the atoms that hold them, with the vacuum along +z. The slab is periodic in its plane, so two bonded atoms may be printed a cell apart. The minima and saddles are r²SCAN+rVV10's.", "the path's start": "Si68 2.67 7.40 11.56; Si86 1.53 9.81 13.03; Si91 1.15 5.16 13.02; N104 2.19 6.52 12.94; H128 2.96 6.43 13.60; N134 1.90 9.00 14.51; H137 2.68 9.31 15.06; H140 1.83 7.99 14.48; Si160 0.49 9.80 17.26; H161 -0.42 10.27 16.20; H162 0.85 8.38 17.14; H163 -0.13 10.04 18.59; Cl164 2.20 10.97 17.26", "saddle 1": "Si68 2.68 7.39 11.55; Si86 1.54 9.84 12.97; Si91 1.14 5.16 13.02; N104 2.18 6.52 12.93; H128 2.96 6.41 13.59; N134 1.93 8.86 14.44; H137 2.91 8.59 14.44; H140 1.43 7.98 14.31; Si160 1.51 9.52 16.30; H161 0.25 10.05 15.68; H162 1.25 8.14 16.80; H163 1.46 10.39 17.52; Cl164 3.74 9.82 16.38", "saddle 2": "Si68 2.71 7.42 11.52; Si86 1.46 9.83 12.98; Si91 1.15 5.17 13.04; N104 2.23 6.60 13.02; H128 3.10 6.44 13.56; N134 1.55 8.70 14.37; H137 1.90 7.57 13.78; H140 0.56 8.48 14.49; Si160 2.08 9.28 15.97; H161 0.96 10.21 16.34; H162 2.05 8.21 16.99; H163 3.28 10.12 15.93; Cl164 4.34 7.56 15.34", "the path's end": "Si68 2.71 7.44 11.50; Si86 1.47 9.84 13.03; Si91 1.14 5.12 13.03; N104 2.25 6.58 13.02; H128 3.13 6.42 13.55; N134 1.60 8.88 14.48; H137 1.88 7.34 13.65; H140 0.67 8.49 14.64; Si160 2.19 9.49 16.01; H161 1.23 10.56 16.45; H162 2.13 8.46 17.06; H163 3.49 10.16 15.89; Cl164 4.37 7.47 15.34"}, "run_times": ["search for the step's paths with the learned potential PET-MAD and D3(BJ) (164 atoms): 14,462 s on 16 vCPUs (AMD EPYC).", "first guesses at the step's saddles with the learned potential PET-MAD and D3(BJ) (164 atoms): 869 s on 16 vCPUs (AMD EPYC).", "searches for saddles and their ends with a learned potential, and not DFT, 3 runs (164 atoms): 35 to 455 s each on one shared H100.", "relaxations with a learned potential, and not DFT, 2 runs (162 to 164 atoms): 20 to 22 s each on one shared H100.", "checks of the proposed structures with the learned potential PET-MAD and D3(BJ), 2 runs (164 atoms): 35 to 299 s each on 8 vCPUs (AMD EPYC, Intel Xeon).", "search for the lowest product with the learned potential PET-MAD and D3(BJ) (164 atoms): 712 s on 16 vCPUs (AMD EPYC).", "single points of a molecule or a capped cluster in HSE06-D3(BJ), ωB97M-V, r²SCAN+rVV10, in a triple-zeta basis, in PySCF, 9 runs (2 to 22 atoms): 7 to 176 s each on 8 vCPUs (AMD EPYC, Intel Xeon).", "CCSD(T) of a molecule or a capped cluster in a triple-zeta basis, with MP2 in a quadruple-zeta one, in PySCF, 3 runs (2 to 17 atoms): 6 to 204 s each on 8 vCPUs (AMD EPYC, Intel Xeon).", "CCSD(T) of a molecule or a capped cluster in a triple-zeta basis, with MP2 in a quadruple-zeta one, in PySCF, 6 runs (20 to 22 atoms): 302 to 760 s each on 16 vCPUs (AMD EPYC, Intel Xeon)."]}